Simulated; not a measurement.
{"what": "The least recoil energy that knocks H off a surface, as in sputtering and in the ion step of plasma atomic layer etching", "surface": "β-Si₃N₄(0001) with 6.0 F and 6.0 NH per nm²", "kick": "It's given to the H atom, 25° from the outward normal, towards one azimuth that was drawn at random from those with no atom straight ahead.", "series": "Other records change the material, its ending, the modifier, its coverage, the kicked atoms or the angle.", "method": "Born–Oppenheimer molecular dynamics in plane-wave PAW DFT, with r²SCAN in VASP, a cutoff of 400 eV and no dipole correction. It has Γ alone, Gaussian smearing of 0.08 eV, whose free energy it follows, and the PAW files F, H, N and Si.", "search": "The kicked atoms are given one common velocity, and the rest start still, at 0 K. Velocity Verlet moves them on VASP's forces, with no thermostat and a time step that keeps each move under about 0.1 Å. As bonds stretch, the electrons are solved again from spin-polarised starts, and a lower state is taken. A trial near the threshold then goes back to about where that state became the lower. The energy that it still gains is added to the outward motion of the kicked atoms and their ligands. A trial ends once the leading atom has turned back, or has come clear, with whatever it carries, by 2.5 Å more than the covalent radii's sum and at least 4 Å, or by 0.8 Å less once it's over the whole slab and pulled by under 0.2 eV/Å. One that does neither in 1.6 ps or 700 steps, or that nears the slab's next image, counts as not leaving. One that is clear counts as leaving if it has energy to spare. That is its kinetic energy along the normal, less the binding that remains and the numerical drift of the total energy, of which a hot molecule, or one with atoms that weren't kicked, is charged only its rise's share. The binding comes from the slab and the fragment calculated apart, each neutral and as it stands. Kicks are tried until one that takes it off and one that doesn't lie within 6%. That assumes that a stronger kick never does less, which can fail where the atom runs into others or can take them with it. Where that seemed likely, a weaker kick was tried too.", "limits": "This is one site and one direction, and counts only the first flight. What leaves is taken to be neutral, and the electrons stay in their lowest state that was found. Their total spin is free to change, which a real flight may be too quick for, and would then cost more. There are no vibrations, which would spread the threshold, and no spin–orbit coupling, which would lower it for a heavy open-shell atom. It isn't the ion energy at which sputtering begins, since an ion passes on only part of its energy, and that has to be turned outwards.", "check_against_measurements": "Three thresholds in r²SCAN were checked against electron-beam damage. A threshold's largest part is the energy to free an atom, which was checked by 24 elements' cohesive energies, without zero-point or spin–orbit terms. In r²SCAN those are a mean of 0.36 eV (6%) off, and the differences between elements 0.51 eV (25%), of which 94% have the right sign. The three thresholds meet the marks that were set beforehand, and those differences miss theirs, of 20%. Neither check has a surface of this sort, so it's unchecked.", "slab": "F₉H₂₇N₆₀Si₄₅, over 150 Å². The slab was cut from the bulk crystal, with five atomic planes. Its lowest layers are held at the bulk's places, and their cut bonds are capped with H. Its top was annealed with the learned potential PET-MAD-S 1.6, and r²SCAN+rVV10 then chose among several forms. The crystal's own narrow channels run straight through the slab, to its held back. Its lowest empty level lies at its back. Its lattice is r²SCAN+rVV10's, from our DFT code. Its free atoms were relaxed in r²SCAN in VASP, to a largest force of 0.04 eV/Å.", "threshold_in_r²SCAN": {"eV": 5.69, "between_eV": [5.54, 5.845], "found": "as the middle of those two kicks, to within 2.7%", "the_H_leaves_just_above_it_as": "H", "ratio_to_the_frozen_removal_energy": 1.13}, "the_kicked_atoms": {"about": "In r²SCAN, before the kick. Bonds are judged by distance, up to 1.25 times the covalent radii's sum, but none is counted between a compound's cations, and only one for an H on a non-metal. Bader's charges scatter by about 0.1 e between like atoms.", "kicked_mass_Da": 1.0, "depth_of_the_H_under_the_highest_atom_Å": 0.45, "bonds_to_the_rest_Å": {"H–N": [1.02]}, "Bader_charges_e": {"the_kicked_H": 0.48, "mean_of_the_atoms_that_hold_it": {"N": -1.99}}, "the_slab's_gap_on_these_k_points_eV": 4.95}, "frozen_removal_energy": {"about": "The energy to take the kicked atoms far away with every atom frozen, theirs and the slab's, as single points on the r²SCAN structure. The slab and the free atoms are each neutral, and each the lowest that a few starting spins led to. The other methods start from r²SCAN's electronic states, and only rVV10 has long-range dispersion. Nothing relaxes, so it's more than a desorption energy.", "eV": {"r²SCAN": 5.02, "r²SCAN+rVV10": 5.05, "PBEsol": 5.14, "RPBE": 4.76, "HSE06": 5.13}, "the_methods": "agree that it costs energy", "spread_eV": 0.38, "spread_%_of_r²SCAN's": 7.7, "moments_in_r²SCAN_μB": {"free H": 1, "the slab that is left": 1.0}}, "trials_in_r²SCAN": [{"kick_eV": 5.54, "outcome": "the H turned back", "after_fs": 12, "steps_calculated": 27, "highest_rise_Å": 1.08, "gained_by_changes_of_spin_state_eV": 0.01, "drift_of_the_total_energy_%_of_the_kick": 0.3}, {"kick_eV": 5.845, "outcome": "H leaves", "after_fs": 63, "steps_calculated": 81, "highest_rise_Å": 3.18, "kinetic_energy_along_the_normal_eV": 0.36, "binding_that_remains_eV": 0.01, "spare_eV": 0.34, "gained_by_changes_of_spin_state_eV": 0.02, "drift_of_the_total_energy_%_of_the_kick": 0.1}, {"kick_eV": 6.166, "outcome": "H leaves", "after_fs": 46, "steps_calculated": 80, "highest_rise_Å": 3.42, "kinetic_energy_along_the_normal_eV": 0.17, "binding_that_remains_eV": 0.01, "spare_eV": 0.16, "gained_by_changes_of_spin_state_eV": 0.03, "drift_of_the_total_energy_%_of_the_kick": 0.0}, {"kick_eV": 6.537, "outcome": "H leaves", "after_fs": 21, "steps_calculated": 60, "highest_rise_Å": 2.63, "kinetic_energy_along_the_normal_eV": 0.48, "binding_that_remains_eV": 0.02, "spare_eV": 0.45, "gained_by_changes_of_spin_state_eV": 0.06, "drift_of_the_total_energy_%_of_the_kick": 0.1}, {"kick_eV": 8.09, "outcome": "H leaves", "after_fs": 14, "steps_calculated": 42, "highest_rise_Å": 2.87, "kinetic_energy_along_the_normal_eV": 1.81, "binding_that_remains_eV": 0.02, "spare_eV": 1.78, "gained_by_changes_of_spin_state_eV": 0.01, "drift_of_the_total_energy_%_of_the_kick": 0.1}], "the_slowest_flight_that_left": {"about": "In r²SCAN, after the kick of 5.845 eV. The rise, the kinetic energy and the pull are along the normal, for the centre of mass of the kicked atoms with any ligands that hung on them, less any that have broken away. Their moment is that within the PAW spheres, which hold only part of it.", "columns": ["fs", "rise_Å", "kinetic_energy_eV", "the_cell's_potential_energy_eV", "pull_back_eV_per_Å", "moment_μB"], "rows": [[2.02, 0.55, 2.55, 2.18, 5.45, 0.0], [5.49, 1.04, 0.35, 4.54, 2.56, 0.24], [42.12, 1.52, 0.23, 5.31, -0.52, 0.38], [49.06, 2.05, 0.36, 5.12, -0.08, 0.38], [54.45, 2.51, 0.37, 5.07, 0.02, 0.38], [60.73, 3.03, 0.36, 5.12, 0.02, 0.38]], "hardest_pull_eV_per_Å": 5.52, "at_a_rise_of_Å": 0.47, "as_H_comes_clear": {"angle_from_the_normal_deg": 34, "kinetic_energy_of_its_sideways_motion_eV": 0.16, "kinetic_energy_of_the_slab_eV": 0.19, "largest_move_of_an_atom_of_the_slab_Å": 0.16}}, "least_energy_of_a_particle_that_could_give_the_kick": {"about": "By the kinematics of one elastic head-on collision, from the r²SCAN threshold. They hold only for one direct hit from behind the atom, as by an electron that has crossed a thin foil, and aren't thresholds for a plasma's ions.", "an_ion_eV": {"He": 8.86, "Ne": 31.4, "Ar": 59.3, "Kr": 121.0, "Xe": 188.0}, "an_electron_keV": 2.61}, "tests_of_the_method": {"The frozen removal energy in r²SCAN on a shifted 2×2 mesh": {"eV": 5.02, "difference_eV": 0.0, "difference_%": 0.0}, "The frozen removal energy in r²SCAN with harder or semicore PAW files at 600 eV": {"eV": 5.03, "difference_eV": 0.01, "difference_%": 0.2}}, "structure": {"about": "In Å, with atoms counted from 0.", "cell": [[13.158, 0.0, 0.0], [-6.579, 11.395, 0.0], [0.0, 0.0, 22.3]], "symbols": ["Si", "Si", "Si", "Si", "Si", "Si", "Si", "Si", "Si", "N", "N", "N", "N", "N", "N", "N", "N", "N", "N", "N", "N", "Si", "Si", "Si", "Si", "Si", "Si", "Si", "Si", "Si", "N", "N", "N", "N", "N", "N", "N", "N", "N", "N", "N", "N", "Si", "Si", "Si", "Si", "Si", "Si", "Si", "Si", "Si", "N", "N", "N", "N", "N", "N", "N", "N", "N", "N", "N", "N", "Si", "Si", "Si", "Si", "Si", "Si", "Si", "Si", "Si", "N", "N", "N", "N", "N", "N", "N", "N", "N", "N", "N", "N", "Si", "Si", "Si", "Si", "Si", "Si", "Si", "Si", "Si", "N", "N", "N", "N", "N", "N", "N", "N", "N", "N", "N", "N", "H", "H", "H", "H", "H", "H", "H", "H", "H", "H", "H", "H", "H", "H", "H", "H", "H", "H", "H", "H", "H", "H", "H", "H", "H", "H", "H", "F", "F", "F", "F", "F", "F", "F", "F", "F"], "positions": [[1.52, 2.207, 3.197], [1.52, 9.804, 3.197], [8.099, 6.006, 3.197], [3.908, 4.011, 3.197], [10.487, 0.212, 3.197], [-2.672, 7.809, 3.197], [1.152, 5.177, 3.197], [7.731, 1.378, 3.197], [7.731, 8.975, 3.197], [2.193, 3.798, 3.197], [8.772, 0.0, 3.197], [-4.386, 7.597, 3.197], [-0.203, 9.989, 3.197], [6.376, 6.19, 3.197], [-0.203, 2.392, 3.197], [4.609, 2.426, 3.197], [4.609, 10.023, 3.197], [-1.97, 6.225, 3.197], [-4.406, 10.375, 3.197], [2.173, 6.577, 3.197], [8.752, 2.779, 3.197], [5.059, 1.591, 4.649], [5.059, 9.188, 4.649], [-1.52, 5.39, 4.649], [-3.908, 11.183, 4.649], [2.672, 7.384, 4.649], [9.251, 3.586, 4.649], [-1.152, 10.017, 4.649], [5.427, 6.218, 4.649], [-1.152, 2.42, 4.649], [4.386, 0.0, 4.649], [4.386, 7.597, 4.649], [-2.193, 3.798, 4.649], [0.203, 5.205, 4.649], [6.782, 1.406, 4.649], [6.782, 9.003, 4.649], [1.97, 1.372, 4.649], [1.97, 8.969, 4.649], [8.549, 5.171, 4.649], [4.406, 4.818, 4.649], [10.985, 1.02, 4.649], [-2.173, 8.617, 4.649], [1.51, 2.211, 6.091], [1.51, 9.808, 6.09], [8.089, 6.01, 6.09], [3.909, 4.0, 6.091], [10.489, 0.202, 6.091], [-2.669, 7.799, 6.09], [1.159, 5.184, 6.09], [7.739, 1.386, 6.09], [7.739, 8.983, 6.091], [2.193, 3.798, 6.103], [8.772, 0.0, 6.103], [-4.386, 7.597, 6.103], [-0.219, 9.982, 6.104], [6.36, 6.183, 6.105], [-0.219, 2.385, 6.105], [4.623, 2.416, 6.105], [4.623, 10.013, 6.104], [-1.956, 6.215, 6.104], [-4.404, 10.393, 6.105], [2.174, 6.594, 6.104], [8.753, 2.796, 6.104], [5.077, 1.589, 7.57], [5.076, 9.185, 7.57], [-1.503, 5.387, 7.57], [-3.914, 11.199, 7.57], [2.664, 7.4, 7.57], [9.243, 3.602, 7.57], [-1.162, 10.003, 7.57], [5.417, 6.204, 7.57], [-1.162, 2.406, 7.57], [4.386, 0.0, 7.677], [4.386, 7.597, 7.677], [-2.193, 3.798, 7.676], [0.214, 5.17, 7.536], [6.793, 1.371, 7.536], [6.793, 8.968, 7.536], [1.995, 1.399, 7.536], [1.995, 8.996, 7.536], [8.574, 5.198, 7.536], [4.37, 4.827, 7.536], [10.949, 1.028, 7.536], [-2.209, 8.625, 7.536], [1.546, 2.218, 8.98], [1.546, 9.815, 8.98], [8.124, 6.017, 8.98], [3.885, 4.028, 8.98], [10.465, 0.229, 8.98], [-2.694, 7.826, 8.98], [1.149, 5.149, 8.979], [7.728, 1.351, 8.979], [7.728, 8.948, 8.979], [2.193, 3.798, 9.135], [8.773, 0.0, 9.135], [-4.386, 7.597, 9.135], [-0.141, 9.947, 8.944], [6.438, 6.149, 8.944], [-0.141, 2.35, 8.944], [4.615, 2.501, 8.944], [4.615, 10.098, 8.944], [-1.965, 6.299, 8.944], [-4.475, 10.343, 8.944], [2.105, 6.545, 8.944], [8.684, 2.746, 8.944], [4.546, 1.866, 2.36], [4.546, 9.463, 2.36], [-2.033, 5.664, 2.36], [-3.89, 10.602, 2.359], [2.69, 6.803, 2.359], [9.268, 3.005, 2.359], [-0.657, 10.323, 2.36], [5.922, 6.525, 2.36], [-0.657, 2.727, 2.36], [1.971, 1.461, 2.0], [1.971, 9.058, 2.0], [8.55, 5.26, 2.0], [4.328, 4.775, 2.0], [10.907, 0.976, 2.0], [-2.251, 8.573, 2.0], [0.28, 5.159, 2.0], [6.859, 1.361, 2.0], [6.859, 8.958, 2.0], [4.643, 1.978, 9.814], [4.64, 9.573, 9.814], [-1.939, 5.775, 9.814], [-4.035, 10.629, 9.814], [2.547, 6.829, 9.813], [9.124, 3.032, 9.814], [-0.609, 10.185, 9.814], [5.971, 6.391, 9.813], [-0.608, 2.59, 9.813], [2.047, 1.398, 10.263], [2.047, 8.996, 10.263], [8.625, 5.197, 10.263], [4.343, 4.872, 10.263], [10.923, 1.074, 10.263], [-2.236, 8.67, 10.263], [0.192, 5.122, 10.264], [6.771, 1.324, 10.264], [6.771, 8.922, 10.264]], "held_atoms": [0, 1, 2, 3, 4, 5, 6, 7, 8, 9, 10, 11, 12, 13, 14, 15, 16, 17, 18, 19, 20, 21, 22, 23, 24, 25, 26, 27, 28, 29, 30, 31, 32, 33, 34, 35, 36, 37, 38, 39, 40, 41, 105, 106, 107, 108, 109, 110, 111, 112, 113, 114, 115, 116, 117, 118, 119, 120, 121, 122], "kicked_atoms": [123], "direction_of_the_kick": [0.373, 0.199, 0.906], "moves_of_over_0.2_Å_by_the_end_of_the_trial_at_5.845_eV": {"H 123": [1.84, 4.14, 3.18]}}, "run_times": ["r²SCAN relaxation in VASP (141 atoms): 1,030 s on 32 vCPUs (AMD EPYC).", "single point in VASP (r²SCAN), 10 runs (140 to 141 atoms): 100 to 455 s each on 32 vCPUs (AMD EPYC, Intel Xeon).", "single points of a free atom or molecule in VASP, in several spin states (r²SCAN), 2 runs (1 atoms): 19 to 30 s each on 16 vCPUs (AMD EPYC, Intel Xeon).", "a leg of a r²SCAN trajectory in VASP, 9 runs (141 atoms): 851 to 4,822 s each on 32 vCPUs (AMD EPYC, Intel Xeon).", "single points in VASP (r²SCAN, r²SCAN+rVV10, PBEsol, RPBE), 2 runs (140 to 141 atoms): 120 to 281 s each on 32 vCPUs (AMD EPYC, Intel Xeon).", "single points of a free atom or molecule in VASP, in several spin states (r²SCAN, r²SCAN+rVV10, PBEsol, RPBE) (1 atoms): 44 s on 16 vCPUs (Intel Xeon).", "r²SCAN single point in VASP, with Bader's charges by critic2 (141 atoms): 157 s on 32 vCPUs (AMD EPYC).", "single points in VASP (r²SCAN, HSE06), 2 runs (140 to 141 atoms): 842 to 1,172 s each on 32 vCPUs (AMD EPYC, Intel Xeon).", "single points of a free atom or molecule in VASP, in several spin states (r²SCAN, HSE06) (1 atoms): 64 s on 16 vCPUs (AMD EPYC)."]}